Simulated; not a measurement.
{"fragment": "SiCl2CH3", "formula": "SiCH3Cl2", "face": "Ir(111)", "about": "Part of a network of reactions for the thermal atomic layer deposition of Ir on itself. The slab was cut from the crystal at rev-vdW-DF2's lattice (a = 3.859 Å), and is 11.1 Å thick, with its lowest 67% of atoms held. In rev-vdW-DF2's tests of this slab with Cl, CO and an adatom, a finer k-mesh than the energies' moved an energy of adsorption by up to 0.02 eV (1.0%), a wider cell (where the site was the same) by 0.05 eV (2.3%), and more held layers by 0.06 eV (2.9%), where the percentages are of those energies' mean size.", "method": "Plane-wave PAW DFT. rev-vdW-DF2 made the structures and vibrations, from starts that learned potentials proposed, and r²SCAN+rVV10, optB88-vdW and RPBE are single points on those structures. optB88-vdW is close kin to rev-vdW-DF2, so their agreement shows little, and RPBE has no dispersion, so it binds large fragments too weakly. A star marks what is adsorbed. Each fragment is alone in its cell on a clean face, where a film that grows is crowded and rough. Energies are electronic, with no zero-point energy unless they say so. The slab is Ir96, with its lowest 64 atoms held, in a cell of 1.03 nm² by 30 Å, with a dipole correction. Its k-mesh is 2×2 shifted for structures and 3×3 shifted for energies, which are extrapolated from a Gaussian smearing of 0.2 eV. Each energy had a search for lower electronic states. rev-vdW-DF2's also tested for a magnet, and the other methods have spin only where it found one. Free molecules and solids were relaxed in rev-vdW-DF2 too, in cells and meshes of their own, and each method has one cutoff for them and the slab. Atoms count as bonded within 1.22 times the sum of their covalent radii plus 0.1 Å, and hollows of different stacking aren't told apart. Wavenumbers are with the slab held still, so by the reduced mass the stretch of a bond to one of its atoms is too low, by up to about half where that atom is much the lighter.", "search": "The learned potential PET-MAD relaxed 112 starts, which were made by docking it at random sites. It then tried 64 changes to the lowest. Another learned potential relaxed 144 more starts. DFT relaxed 3 of the proposed structures.", "known_errors": ["Against 9 binding energies of H, O and small molecules on Ru, Rh and Ir, derived from measurements, the mean absolute error was 0.33 eV (29% of the mean size) in rev-vdW-DF2, 0.49 (43%) in r²SCAN+rVV10, 0.33 (29%) in optB88-vdW and 0.29 (25%) in RPBE. In rev-vdW-DF2, all of them were too strong. RPBE's error is mostly that of NH₃ and two alkanes, which it binds too weakly or not at all. In rev-vdW-DF2, 7 differences between them of over 0.2 eV (0.61 on average) were 25% off, and 100% had the right sign. So rev-vdW-DF2 missed our pass mark (0.2 eV and 25%, with differences under 50% off and 85% right in sign). Trends between faces are barely tested. No measured case had a halogen, a precursor or a large ligand, or was on Mo or a compound.", "A random 75 early fragments were searched again, about three times as hard and from another seed. In rev-vdW-DF2 that found a state over 0.1 eV lower (3% of a mean formation energy) in 6 of them, by at most 0.8 eV. The larger ones among them had had about 50 to 65 starts on PET-MAD, where later ones have 112."], "first_starts_that_became_something_else_on_PET-MAD": {"SiClCH3* + Cl*": 20, "SiCH3* + 2 Cl*": 4}, "formation_energy_eV": {"reaction": "CH4(g) + SiH4(g) + 2 HCl(g) → SiCl2CH3* + 3.5 H2(g)", "rev-vdW-DF2": -3.32, "r²SCAN+rVV10": -3.68, "optB88-vdW": -3.38, "RPBE": -1.94, "range": "1.74 eV, 56% of their mean size (0.36 eV without RPBE)", "signs": "agree"}, "in_rev-vdW-DF2": {"bonded": "Si to 1 Ir; Cl to 1 Ir", "bonds_to_the_slab_Å": {"Si5–Ir(s)": [2.3], "Cl6–Ir(s)": [2.49]}, "own_bonds_Å": {"C1–H2": 1.1, "C1–H3": 1.1, "C1–H4": 1.1, "C1–Si5": 1.87, "Si5–Cl6": 2.23, "Si5–Cl7": 2.09}, "bader_charge_e": 0.45, "bader_charges_e": {"C1": -0.73, "H2": 0.04, "H3": 0.04, "H4": 0.04, "Si5": 2.38, "Cl6": -0.58, "Cl7": -0.73}, "work_function_eV": {"clean": 5.75, "with_it": 5.35}, "d_band_centre_of_the_bonded_atoms_when_clean_eV": -2.13, "largest_move_of_a_slab_atom_Å": 0.11, "wavenumbers_cm-1": "30 49 68 106 144 167 172 186 201 304 349 484 699 763 780 1226 1388 1390 2938 3022 3032", "poses_and_their_eV_above_it_on_the_structures_mesh": [["Si to 1 Ir; Cl to 1 Ir (×2)", 0.0], ["Si to 1 Ir; Cl to 1 Ir", 0.0]], "structure_Å": "C1 0.00 0.00 3.53; H2 0.35 -0.22 4.55; H3 -0.60 0.92 3.55; H4 -0.63 -0.82 3.16; Si5 1.45 0.26 2.38; Cl6 2.55 -1.67 2.55; Cl7 2.75 1.57 3.36; Ir(s) 1.25 0.55 0.11; Ir(s) 2.63 -1.84 0.07"}, "run_times": ["a search for a fragment's poses with the learned potential PET-MAD (103 atoms): 846 s on 16 vCPUs (Intel Xeon).", "relaxations with a learned potential, and not DFT (103 atoms): 13 s on one shared H100.", "rev-vdW-DF2 relaxation of a slab, 4 runs (96 to 103 atoms): 58 to 195 s each on 16 vCPUs (AMD EPYC, Intel Xeon).", "rev-vdW-DF2 single point on a slab, with a search for lower electronic states, 4 runs (96 to 103 atoms): 37 to 1,630 s each on 16 vCPUs (AMD EPYC, Intel Xeon).", "r²SCAN+rVV10 single point on a slab, with a search for lower electronic states, 2 runs (96 to 103 atoms): 276 to 413 s each on 16 vCPUs (AMD EPYC, Intel Xeon).", "optB88-vdW single point on a slab, with a search for lower electronic states, 2 runs (96 to 103 atoms): 70 to 89 s each on 16 vCPUs (AMD EPYC).", "RPBE single point on a slab, with a search for lower electronic states, 2 runs (96 to 103 atoms): 52 to 211 s each on 16 vCPUs (AMD EPYC, Intel Xeon).", "rev-vdW-DF2 force constants of an adsorbate by finite differences in the DFT code, 2 runs (103 atoms): 716 to 1,368 s each on 16 vCPUs (AMD EPYC, Intel Xeon)."]}